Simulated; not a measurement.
{"formula": "BaTm2CuO5", "space_group": "Pnma", "property": "relaxed structure and ground state", "method": {"name": "r²SCAN+rVV10", "program": "our DFT code", "in_general": "The crystal is relaxed with density functional theory in our DFT code, a plane-wave PAW code, using r²SCAN+rVV10, with spin. That is r²SCAN, a meta-GGA functional, with the nonlocal rVV10 term for dispersion forces. DFT starts from a learned potential's guess (PET-MAD or PET-OMat) where that lies near the starting structure, and from the starting structure too where the guess goes far. A few collinear magnetic orders are tried wherever a moment survives, and the relaxation keeps the starting symmetry unless such an order lowers it. All this is at 0 K, for perfectly ordered crystals, without zero-point energy, spin–orbit coupling or a Hubbard U.", "caveats": ["Tm's empty 4f level may really lie below the conduction band, and narrow the gap.", "Holding 4f in the core leaves false steps in formation energy. Beyond La's own error against measurement, our sesquioxides in plain r²SCAN are bound too weakly by 0.4 eV for each Pr, 0.25 for Nd and 0.1 for Sm, and too strongly by up to 0.1 for Tb to Er and 0.2 for Tm.", "The steps are smaller in alloys. The energy above competing phases mostly cancels these steps. A frozen 4f shell overstates the lanthanides' contraction. In our r²SCAN tests against measured cells, insulators' volumes were typically 2% too large with Pr or Nd and 1 to 2% too small with Dy to Tm, against 0.5% too large with Y, La or Lu.", "Our PAW files hold the 4f electrons of Tm in the core, as those of a trivalent ion, so its 4f moments and levels are left out unless a method treats that shell by name."]}, "notes": ["Tm is calculated as trivalent, with its 4f electrons held in the core, so their moment and levels are left out. Its PAW file is pslibrary's, regenerated by Quantum ESPRESSO 7.5's atomic code with an added f projector that was set by agreement with VASP.", "Holding 4f in the core leaves false steps in formation energy. Beyond La's own error against measurement, our sesquioxides in plain r²SCAN are bound too weakly by 0.4 eV for each Pr, 0.25 for Nd and 0.1 for Sm, and too strongly by up to 0.1 for Tb to Er and 0.2 for Tm. Gd's and Lu's, with 4f in the valence, are 0.15 and 0.2 too weak on that scale. The steps are smaller in alloys. The energy above competing phases mostly cancels these steps. A frozen 4f shell overstates the lanthanides' contraction. In our r²SCAN tests against measured cells, insulators' volumes were typically 2% too large with Pr or Nd and 1 to 2% too small with Dy to Tm, against 0.5% too large with Y, La or Lu. Tm's empty 4f level may really lie below the conduction band, and narrow the gap."], "structure": {"cell": {"a": 11.968, "b": 5.576, "c": 7.003}, "sites": [["Ba", "4c", 0.0955, 0.25, 0.0706], ["Tm", "4c", 0.2118, 0.25, 0.6171], ["Tm", "4c", 0.4256, 0.25, 0.8985], ["Cu", "4c", 0.3393, 0.25, 0.2854], ["O", "4c", 0.3982, 0.25, 0.5848], ["O", "8d", 0.0671, 0.5046, 0.6639], ["O", "8d", 0.2273, 0.0027, 0.3591]], "relaxed_in": "r²SCAN+rVV10", "starting_structure": "a calculated one from the Materials Project", "before_relaxation": {"space_group": "Pnma", "cell": {"a": 12.129, "b": 5.649, "c": 7.139}, "sites": [["Ba", "4c", 0.0961, 0.25, 0.0691], ["Tm", "4c", 0.213, 0.25, 0.6134], ["Tm", "4c", 0.4261, 0.25, 0.8972], ["Cu", "4c", 0.3392, 0.25, 0.2818], ["O", "4c", 0.3989, 0.25, 0.5869], ["O", "8d", 0.0682, 0.5034, 0.6592], ["O", "8d", 0.2277, 0.0021, 0.3574]]}}, "values": {"volume_Å3_per_atom": 12.98, "density_g_per_cm3": 8.79, "band_gap_eV": 1.59, "least_direct_gap_eV": 1.59, "magnetic_order_without_4f_moments": "antiferromagnetic", "net_spin_moment_without_4f_moments_μB_per_formula_unit": 0.0, "largest_atomic_spin_moment_without_4f_moments_μB": 0.63}, "notes_on_the_results": {"notes": ["Relaxed BaTm₂CuO₅: space group Pnma, 36 atoms in the primitive cell, 12.98 Å³ per atom, 8.79 g/cm³", "Neighbours: Ba has 11 O at 2.60 to 3.20 Å. Tm1 has 7 O at 2.24 to 2.32 Å. Tm2 has 7 O at 2.22 to 2.33 Å and 1 Cu at 2.90 Å. Cu has 5 O (2 at 1.96, 2 at 1.99 and 1 at 2.21 Å) and 2 Tm at 2.78 and 2.90 Å [CuO₅ square pyramid]. O1 has 1 Cu at 2.21 Å, 2 Tm at 2.22 and 2.24 Å and 3 Ba (1 at 2.60 and 2 at 2.79 Å). O2 and O3 have 1 Cu at 1.96 to 1.99 Å, 3 Tm at 2.25 to 2.33 Å and 2 Ba at 2.91 to 3.20 Å. The shortest Ba–Cu distance is 3.23 Å, Tm–Tm 3.23 Å, Ba–Tm 3.47 Å and Ba–Ba 3.74 Å.", "Formation energy: −3.143 eV per atom, from bcc Ba (space group Im-3m), hcp Tm (space group P6_3/mmc; taken without spin, though weak 5d moments would lower it by about 25 meV per atom), fcc Cu (space group Fm-3m) and O₂ molecules.", "Magnetism: antiferromagnetic, with no net moment. Spins are opposed in half of the Cu–Cu pairs at 4.96 Å and in all at 5.58 Å. The spins form alternating (011) layers, 4.4 Å apart. The moments within atomic spheres, whose radii are about 0.4 of each atom's shortest bond and so grow with it, are Cu ±0.63, O2 ±0.08, O3 ±0.09 μB. Tm's 4f moment is left out, since its 4f electrons are held in the core.", "This is the lowest state found from 14 collinear starts. On the structure relaxed from parallel spins, rougher runs with fewer k-points give the states these energies in meV per Cu, by the share of Cu–Cu pairs that are opposed: this order (half at 4.96 Å, all at 5.58 Å, half at 5.62 Å, none at 6.00 Å and all at 7.00 Å), −11.2; half at 4.96 Å, all at 5.58 Å, half at 5.62 Å, none at 6.00 Å and none at 7.00 Å, −11.2; none at 4.96 Å, none at 5.58 Å, all at 5.62 Å, all at 6.00 Å and none at 7.00 Å, −8.6; half at 4.96 Å, all at 5.58 Å, half at 5.62 Å, half at 6.00 Å and all at 7.00 Å, −7.7; all at 4.96 Å, none at 5.58 Å, none at 5.62 Å, all at 6.00 Å and none at 7.00 Å, −6.7; parallel, 0. With the full k-points, and relaxed only where that promised a gain, this state lies 11.2 meV per Cu below parallel spins. Relaxing this order promised next to no gain, so its structure is the one to which the parallel start relaxed. The list leaves out further states, from −7.7 up.", "Band gap (r²SCAN+rVV10): 1.59 eV, direct. That is in the zone of the magnetic cell, which is twice as large as the crystal's primitive cell and folds its bands."]}, "run_times": {"this_calculation": ["The learned potential PET-OMat, first guess at the structure, which DFT may not use (36 atoms): 10 s on 4 vCPUs (AMD EPYC).", "Our DFT code, r²SCAN+rVV10 single point, 19 runs: from 12 s (36 atoms, 36 k-points, light settings) to 2.0 min (72 atoms, 16 k-points, spin-polarised, light settings) on 16 vCPUs, summing to 13 min.", "Our DFT code, r²SCAN+rVV10 relaxation (36 atoms, 48 k-points, spin-polarised, 6 steps): 42 s on 16 vCPUs (Intel Xeon).", "Our DFT code, r²SCAN+rVV10 single point with band energies, 3 runs (72 atoms, 48 k-points, spin-polarised): from 1.8 min (bands at 38 k-points) to 2.6 min (bands at 55 k-points) on 16 vCPUs, summing to 6.6 min.", "Together these used 5.4 vCPU-hours."]}}